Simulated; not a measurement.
{"formula": "MgZn2Te3", "space_group": "Cc", "property": "band gap under pressure", "method": {"name": "r²SCAN+rVV10, from cells of slightly less and more volume with the shape and atoms relaxed, at 0 K", "program": "dft", "known_error": "In our tests of r²SCAN on nine mostly stiff crystals without moments, the gap's dE/d ln V was on average 1.0 eV from the measured one and its dE/dP 7 meV per GPa, though a soft crystal's error per GPa can be many times that."}, "notes": ["The slopes leave out spin–orbit coupling, which can change them.", "The remaining notes are on the crystal's structure and ground state.", "The gap in r²SCAN+rVV10 is typically 20 to 30% too narrow, by our tests.", "With spin–orbit coupling a gap in r²SCAN+rVV10 is usually too narrow, so it needn't be nearer the real one than the gap without."], "structure": {"cell": {"a": 7.594, "b": 13.187, "c": 7.57, "beta": 109.24}, "sites": [["Mg", "4a", 0, 0.0854, 0], ["Zn", "4a", 0.0005, 0.2537, 0.4993], ["Zn", "4a", 0.0011, 0.417, -0.0005], ["Te", "4a", 0.3681, 0.4094, 0.1139], ["Te", "4a", 0.3702, 0.2424, 0.6284], ["Te", "4a", 0.3875, 0.082, 0.1295]], "relaxed_in": "r²SCAN+rVV10", "starting_structure": "a calculated one from the Alexandria database"}, "values": {"gap_slope_with_pressure_meV_per_GPa": 101, "gap_slope_with_log_volume_eV": -4.75, "least_direct_gap_slope_with_log_volume_eV": -4.75, "hydrostatic_bulk_modulus_GPa": 47.1}, "ground_state": {"method": "r²SCAN+rVV10", "program": "dft", "energy_above_hull_meV_per_atom": 15, "band_gap_eV": 2.17, "band_gap_with_spin_orbit_eV": 1.92, "magnetic_order": "none"}, "notes_on_the_results": {"notes": ["With 2% less and more volume (steps of 0.02 in ln V), and the shape and atoms relaxed, the pressure changes by +0.98 and −0.90 GPa, which is a bulk modulus of 47.1 GPa. Each 1% of volume changes a by 0.33%, b by 0.33% and c by 0.34%, and the angles too.", "The r²SCAN+rVV10 gap changes by +95 meV when squeezed and by −95 meV when stretched, so dE/d ln V is −4.75 eV and dE/dP is 100.9 meV per GPa.", "The gap stays direct, so the least direct gap has nearly the same slope."]}, "run_times": {"this_property": ["r²SCAN+rVV10 relaxation in a fixed cell, 7 runs (12 atoms, 5×5×5 k-mesh): from 17 s (1 step) to 42 s (4 steps) on 16 vCPUs (AMD EPYC), summing to 3.4 min.", "r²SCAN+rVV10 single point with band energies (12 atoms, 3×3×3 k-mesh, bands at 24 k-points): 21 s on 4 vCPUs (AMD EPYC).", "r²SCAN+rVV10 single point with band energies, 2 runs (12 atoms, 3×3×3 k-mesh, bands at 43 k-points): 11 to 13 s each on 16 vCPUs (AMD EPYC).", "Together these used 61 vCPU-minutes."]}}